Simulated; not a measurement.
{"material": "amorphous Sr₀.₈Nb₀.₂O₁.₃ on 4H-SiC", "family": "amorphous insulators on GaN and silicon carbide", "design": {"channel": "4H-SiC", "host": "Sr", "guest": "Nb", "share": 0.2, "nitrogen": 0}, "what": "one cell of amorphous Sr₀.₈Nb₀.₂O₁.₃", "formula": "Nb8Sr32O52", "method": "Quenched from the melt with the learned potential PET-MAD, which also gave the vibrations, and relaxed with its cell in r²SCAN (our DFT code). The gap with vibrations is from one snapshot, so its difference from the gap at rest is noisy. A gap is at Γ. It passes over one filled level for every 20 anions, and up to as many empty ones that are spread over fewer than ten atoms. The optical permittivity is from r²SCAN in VASP.", "check_against_measurements": {"summary": "Barriers for holes were compared with 18 photoemission values from three groups, mostly of simple oxides on GaN. A change of insulator within one group's values was 0.63 eV off, against 1.03 eV for predicting no change, but among the metal oxides alone it was hardly better than predicting no change. Barriers for electrons failed the same check (1.6 eV off, no better than no change), and oxynitrides, the interface's own dipole and the other properties are unchecked.", "properties": {"barrier for holes": {"bar": "missed, with an error in a change of 0.63 eV, where 0.5 was allowed and predicting no change gives 1.03", "least_change_taken_as_resolved": "0.65 eV"}}, "failed": {"barrier for electrons": "an error in a change of 1.63 eV, against a bar of 0.50 and 1.60 for predicting no change"}}, "known_limit": "Against 12 measured cases on GaN and SiC, ten of this method's conduction edges were within about 0.8 eV, as often high as low. MgO's was about 3 eV too low, and that of an oxide of Al and Ti 1.5 eV too high. So a change in the barrier for electrons between insulators was no better than predicting none.", "caveats": ["By our own rule, a cell is partly crystallised if its cations' strongest Bragg peak is over half a perfect crystal's. Glassy ones have 0.15 to 0.4 of it, and some lie between.", "The hybrid's gaps of these glasses can miss those of real films by about 2 eV either way. Silica's is 9.9 eV against a measured 8.9 (Afanas'ev and Stesmans, 2000), and MgO's barriers on GaN are 2.3 eV for holes and 0.1 for electrons, against a measured 1.2 and 2.8 (Supardan and colleagues, 2019)."], "quench_ps": 13.8, "partly_crystallised": false, "gap_ev": {"r2scan": 2.819, "hse06": 3.748, "dielectric_dependent_pbe0": 5.049, "dielectric_dependent_pbe0_with_vibrations": 4.908}, "cations": {"Nb": {"anions_around": 4.625, "median_bond_angstrom": 1.882}, "Sr": {"anions_around": 5.5, "median_bond_angstrom": 2.532}}, "largest_force_left_ev_angstrom": 0.051, "structure_from_learned_potential": {"lattice_angstrom": [[12.18, 0.0, 0.0], [0.0, 12.18, 0.0], [0.0, 0.0, 12.18]], "sites_fractional": [["O", 0.5565, 0.7614, 0.7023], ["Sr", 0.2778, 0.5032, 0.5126], ["Sr", 0.5926, 0.6863, 0.4898], ["Sr", 0.6934, 0.3936, 0.9602], ["O", 0.6248, 0.2449, 0.3784], ["Sr", 0.1106, 0.9261, 0.1517], ["Sr", 0.619, 0.2401, 0.1885], ["Sr", 0.2325, 0.5727, 0.0412], ["O", 0.7805, 0.5417, 0.0736], ["Sr", 0.4337, 0.4281, 0.2738], ["O", 0.5652, 0.9771, 0.8047], ["O", 0.372, 0.5813, 0.1657], ["O", 0.1612, 0.5884, 0.3654], ["Nb", 0.2253, 0.426, 0.7759], ["Sr", 0.1249, 0.7412, 0.8303], ["O", 0.3999, 0.8611, 0.2308], ["O", 0.3654, 0.8403, 0.493], ["O", 0.2173, 0.7937, 0.0195], ["O", 0.2219, 0.0134, 0.5714], ["Sr", 0.1062, 0.247, 0.0267], ["Sr", 0.3242, 0.6939, 0.3207], ["O", 0.6373, 0.7865, 0.1629], ["O", 0.7776, 0.3591, 0.55], ["Sr", 0.0224, 0.7266, 0.3458], ["O", 0.6125, 0.4422, 0.1665], ["O", 0.8113, 0.3428, 0.2219], ["O", 0.011, 0.0828, 0.9122], ["Sr", 0.9856, 0.3225, 0.6101], ["O", 0.0256, 0.8788, 0.7409], ["O", 0.1723, 0.1018, 0.1338], ["Nb", 0.6453, 0.8501, 0.7906], ["O", 0.181, 0.3494, 0.6513], ["O", 0.2848, 0.9002, 0.8206], ["O", 0.7841, 0.0759, 0.8698], ["O", 0.6902, 0.53, 0.359], ["Sr", 0.4292, 0.3137, 0.9781], ["Sr", 0.0522, 0.4466, 0.272], ["O", 0.1712, 0.8774, 0.346], ["O", 0.5848, 0.0275, 0.2034], ["O", 0.4407, 0.7437, 0.93], ["Sr", 0.6191, 0.1824, 0.754], ["Sr", 0.3283, 0.2024, 0.5408], ["O", 0.2515, 0.322, 0.8845], ["O", 0.5979, 0.8661, 0.3841], ["Sr", 0.3545, 0.0918, 0.1866], ["Sr", 0.8563, 0.6728, 0.7206], ["Sr", 0.9065, 0.9478, 0.5888], ["O", 0.9115, 0.4932, 0.6711], ["O", 0.1363, 0.5357, 0.8375], ["Sr", 0.6159, 0.0268, 0.9953], ["Nb", 0.7533, 0.4302, 0.6908], ["Sr", 0.5895, 0.0724, 0.4493], ["O", 0.3782, 0.3552, 0.4522], ["Nb", 0.758, 0.4848, 0.2225], ["Sr", 0.5385, 0.6174, 0.0706], ["Nb", 0.548, 0.8822, 0.2402], ["O", 0.3565, 0.0599, 0.387], ["O", 0.7015, 0.8224, 0.9302], ["Sr", 0.9529, 0.4995, 0.9416], ["O", 0.8919, 0.574, 0.2674], ["Nb", 0.2721, 0.9455, 0.4416], ["Sr", 0.5287, 0.5608, 0.7676], ["Sr", 0.8588, 0.5361, 0.4707], ["Sr", 0.802, 0.8827, 0.3414], ["Nb", 0.3461, 0.8566, 0.9563], ["Sr", 0.9012, 0.9073, 0.8884], ["Sr", 0.5775, 0.3978, 0.4918], ["O", 0.7976, 0.2874, 0.7657], ["O", 0.7963, 0.0412, 0.4504], ["O", 0.9686, 0.1409, 0.7026], ["Sr", 0.1336, 0.035, 0.7591], ["O", 0.95, 0.7092, 0.9137], ["O", 0.8866, 0.7675, 0.4849], ["Sr", 0.4165, 0.9331, 0.6702], ["O", 0.3408, 0.504, 0.7191], ["O", 0.6982, 0.5646, 0.6105], ["O", 0.4175, 0.9733, 0.0213], ["O", 0.6014, 0.3801, 0.7035], ["Nb", 0.8992, 0.1746, 0.8417], ["O", 0.937, 0.8462, 0.1982], ["O", 0.7758, 0.8682, 0.7163], ["O", 0.9812, 0.3586, 0.4262], ["O", 0.9333, 0.2948, 0.9339], ["Sr", 0.8244, 0.2372, 0.3976], ["O", 0.5141, 0.4806, 0.9382], ["O", 0.5955, 0.2143, 0.9585], ["Sr", 0.83, 0.7279, 0.0822], ["O", 0.7535, 0.5232, 0.8235], ["O", 0.4253, 0.2666, 0.1618], ["O", 0.4417, 0.5858, 0.4384], ["O", 0.0959, 0.4443, 0.0783], ["O", 0.4854, 0.1096, 0.615]]}, "structure_after_r2scan": {"lattice_angstrom": [[11.95, 0.18, 0.092], [0.18, 11.708, 0.052], [0.092, 0.052, 12.806]], "sites_fractional": [["O", 0.5396, 0.7607, 0.7046], ["Sr", 0.2693, 0.512, 0.5098], ["Sr", 0.5645, 0.7182, 0.5112], ["Sr", 0.7113, 0.3922, 0.9437], ["O", 0.6114, 0.2503, 0.3577], ["Sr", 0.1308, 0.908, 0.1499], ["Sr", 0.6354, 0.2292, 0.1767], ["Sr", 0.2792, 0.5521, 0.0478], ["O", 0.7886, 0.5405, 0.0677], ["Sr", 0.4489, 0.4086, 0.272], ["O", 0.5697, 0.9708, 0.8032], ["O", 0.3984, 0.5825, 0.1787], ["O", 0.1718, 0.5834, 0.3595], ["Nb", 0.1944, 0.4327, 0.7741], ["Sr", 0.1424, 0.726, 0.8353], ["O", 0.413, 0.8684, 0.2256], ["O", 0.3829, 0.8458, 0.4967], ["O", 0.2531, 0.7768, 0.0106], ["O", 0.2172, 0.0118, 0.5693], ["Sr", 0.1047, 0.2305, 0.0245], ["Sr", 0.3375, 0.6933, 0.3186], ["O", 0.6488, 0.7601, 0.1756], ["O", 0.7502, 0.3342, 0.5696], ["Sr", 0.0294, 0.7267, 0.3391], ["O", 0.6284, 0.4327, 0.154], ["O", 0.8355, 0.3278, 0.2153], ["O", 0.0144, 0.0837, 0.9046], ["Sr", 0.9703, 0.3333, 0.6107], ["O", 0.0237, 0.857, 0.7419], ["O", 0.1735, 0.0929, 0.1378], ["Nb", 0.6347, 0.8266, 0.8066], ["O", 0.1797, 0.3612, 0.6455], ["O", 0.2902, 0.8989, 0.82], ["O", 0.7861, 0.0806, 0.8602], ["O", 0.7046, 0.4963, 0.3466], ["Sr", 0.4202, 0.2986, 0.9717], ["Sr", 0.0662, 0.4324, 0.281], ["O", 0.1861, 0.8733, 0.35], ["O", 0.6142, 0.0151, 0.1818], ["O", 0.4884, 0.7636, 0.9145], ["Sr", 0.6239, 0.1874, 0.7415], ["Sr", 0.3159, 0.2089, 0.5479], ["O", 0.2358, 0.3249, 0.874], ["O", 0.6062, 0.8761, 0.3757], ["Sr", 0.3561, 0.0866, 0.1927], ["Sr", 0.8808, 0.6515, 0.7742], ["Sr", 0.8868, 0.9221, 0.5945], ["O", 0.8774, 0.5078, 0.6516], ["O", 0.0669, 0.5147, 0.8166], ["Sr", 0.6196, 0.0296, 0.982], ["Nb", 0.7247, 0.4478, 0.6781], ["Sr", 0.5803, 0.0816, 0.4502], ["O", 0.3665, 0.3547, 0.4452], ["Nb", 0.7724, 0.4735, 0.2144], ["Sr", 0.5584, 0.6096, 0.0683], ["Nb", 0.5652, 0.8763, 0.2361], ["O", 0.3533, 0.068, 0.3903], ["O", 0.7103, 0.8268, 0.9381], ["Sr", 0.9768, 0.497, 0.9958], ["O", 0.902, 0.5734, 0.2491], ["Nb", 0.2767, 0.9473, 0.4457], ["Sr", 0.4924, 0.5657, 0.7837], ["Sr", 0.8452, 0.56, 0.4647], ["Sr", 0.8126, 0.9099, 0.3379], ["Nb", 0.3652, 0.8602, 0.9442], ["Sr", 0.9013, 0.9051, 0.8869], ["Sr", 0.5629, 0.4078, 0.487], ["O", 0.7956, 0.307, 0.7754], ["O", 0.7911, 0.0503, 0.4656], ["O", 0.9724, 0.1562, 0.7101], ["Sr", 0.1261, 0.0267, 0.75], ["O", 0.9745, 0.7113, 0.9441], ["O", 0.8861, 0.7758, 0.4634], ["Sr", 0.4191, 0.9369, 0.6721], ["O", 0.2866, 0.555, 0.7494], ["O", 0.6683, 0.5593, 0.5819], ["O", 0.4113, 0.9875, 0.0111], ["O", 0.5732, 0.3901, 0.7063], ["Nb", 0.8973, 0.187, 0.841], ["O", 0.9508, 0.8543, 0.2043], ["O", 0.7681, 0.8323, 0.7295], ["O", 0.9657, 0.381, 0.435], ["O", 0.9208, 0.2995, 0.9468], ["Sr", 0.8118, 0.2525, 0.404], ["O", 0.4525, 0.4945, 0.9522], ["O", 0.5995, 0.2234, 0.9408], ["Sr", 0.8422, 0.7329, 0.097], ["O", 0.7105, 0.5464, 0.8086], ["O", 0.4362, 0.2576, 0.1497], ["O", 0.442, 0.5886, 0.4478], ["O", 0.1267, 0.4281, 0.0943], ["O", 0.4831, 0.1167, 0.6139]]}, "run_times": ["r²SCAN and HSE06 on the channel's crystal in our DFT code (8 atoms): 8 s on 16 vCPUs (Intel Xeon).", "melt, quench and vibrations of the glass with PET-MAD, 6 runs (92 atoms): 644 to 1,434 s each on 4 vCPUs (AMD EPYC, Intel Xeon).", "r²SCAN relaxation of the glass in our DFT code, 6 runs (92 atoms): 172 to 766 s each on 16 vCPUs (AMD EPYC, Intel Xeon).", "levels of the glass in our DFT code, once with HSE06 and twice with dielectric-dependent PBE0, 6 runs (92 atoms): 350 to 508 s each on 16 vCPUs (AMD EPYC, Intel Xeon).", "melt and quench of the insulator on the channel with PET-MAD, 10 runs (272 atoms): 1,213 to 1,842 s each on 16 vCPUs (AMD EPYC).", "r²SCAN relaxation of the stack in our DFT code, 10 runs (368 atoms): 256 to 598 s each on 16 vCPUs (AMD EPYC, Intel Xeon)."]}